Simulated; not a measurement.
{"title": "Zn (adatom) + Ga (top layer) → Zn (top layer) + Ga (adatom), on GaN(10-10), with its path", "sort": "an adatom's exchange into the top layer", "process": "epitaxy on GaN from the vapour, or its doping, pretreatment or contamination", "equation": "Zn (adatom) + Ga (top layer) → Zn (top layer) + Ga (adatom)", "surface": "GaN(10-10): the unreconstructed m-plane. It is clean. Before the step it holds one adatom, in the lowest place that was found outside the top layer. The displaced atom ends wherever the lowest path that was found leaves it, which needn't be its own lowest place.", "series": [{"series": "an adatom's exchange into the top layer, as the dopant changes (its sublattice: cation sites; crystal: GaN; face: (10-10); cover: none)", "what_changes": "the dopant", "here": "Zn"}, {"series": "an adatom's exchange into the top layer, as the crystal changes (dopant: Zn; its sublattice: cation sites; face: (10-10); cover: none)", "what_changes": "the crystal", "here": "GaN"}, {"series": "an adatom's exchange into the top layer, as the face changes (dopant: Zn; its sublattice: cation sites; crystal: GaN; cover: none)", "what_changes": "the face", "here": "(10-10)"}], "method": {"slab": "The slab has 6 atomic layers, and was built at the bulk's r²SCAN+rVV10 lattice constants. Its lowest two layers are held, as is the underside's ending of H. The top's reconstruction and cover were chosen, and weren't tested against others. For this record DFT relaxed all but the 48 held atoms of the slab's 113 (Ga₄₈ZnN₄₈H₁₆), in a periodic cell of 12.71 by 10.35 Å at 90° (1.32 nm²) that is 22.5 Å high.", "dft": "Plane-wave PAW DFT in our DFT code, with a cutoff of 510 eV (around which the plane waves fade out), a 2×2 mesh of k-points shifted from Γ by 0.5 and 0.5 of a step, Gaussian smearing of 0.02 eV and a dipole correction. Structures were converged on r²SCAN+rVV10's own forces, to 0.03 eV/Å unless a doubt says otherwise, by our optimiser, in which a learned potential only chooses the next point. Each energy is then a single point with a search for lower electronic states, magnetic ones included. The values in HSE06-D3(BJ), rev-vdW-DF2, RPBE and ωB97M-V are such single points on r²SCAN+rVV10's structures, and not those methods' own minima or saddles. RPBE has no dispersion term, so can put a state that dispersion binds, as it does a large adsorbed molecule, far too high.", "search": "Paths were searched with the potential PET-MAD (PET-MAD-S 1.6, learned from r²SCAN without spin), with D3(BJ) added. It relaxed 30 chains of images to 6 given ends, and found 28 paths, repeats included. 3 of the lowest paths were then tried in DFT. The record gives one that runs downhill from the gas if there is one, and otherwise the lowest, preferring those without side reactions. Each saddle has a negative curvature in DFT, and was followed down on both sides. A lower path, or another reaction altogether, may exist.", "zero_point_terms": "They are harmonic, from the vibrations of 6 atoms at and around the reacting bonds, with all the others held. Each is for r²SCAN+rVV10's own states, and needn't suit a method whose value is between others.", "warnings": "The optimiser's points go through the program's interface for dynamics, which can warn of a trajectory's energy whenever the search jumps to an unrelated structure. A real change of electronic state at a given structure shows against its single point, and is then listed as a doubt."}, "known_errors": ["This sort of step hasn't been checked against measurements. Where 17 of our saddles' energies from the gas were set against experiments, mostly for small molecules on silicon and metals, r²SCAN+rVV10 was off by 0.38 eV on average (70% of their mean size), and too low in 16. On the same structures the error was 0.30 eV (55%) in rev-vdW-DF2, 0.28 eV (51%) in RPBE.", "In 94 random steps of this kind, a second search with two to four times the tries found a path more than 0.1 eV lower, or one with no barrier, in 6, where barriers averaged 1.0 eV. Six slower ones hadn't ended, and neither search can find a mechanism that wasn't among its routes.", "On our structures, mostly of non-metals, VASP's single points repeated 133 of r²SCAN+rVV10's barriers to 0.008 eV on average (1% of their mean size), and 159 reaction energies to 0.012 eV (1%). A finer k-mesh moved such values by under 0.01 eV on average (under 1%), and by 0.17 eV at most.", "Energies are electronic ones, extrapolated to no smearing, with no zero-point, thermal or entropy terms and no spin–orbit coupling. They hold for this slab and coverage, and the slab's size wasn't varied for this case."], "reacting_bonds": {"site_and_mechanism": "the Zn adatom takes a top Ga atom's place, and pushes it out onto the surface"}, "outcome": "One saddle was found on the path.", "values": [{"quantity": "barrier", "definition": "The energy of the saddle less that of the surface before the step.", "eV": {"r²SCAN+rVV10": 1.19, "HSE06-D3(BJ)": 1.27, "rev-vdW-DF2": 1.23, "RPBE": 1.22, "ωB97M-V": 1.23}, "agreement": "The slab's 4 methods with dispersion span 0.08 eV, or 7% of r²SCAN+rVV10's value.", "zero_point_term_to_add_eV": {"r²SCAN+rVV10": -0.02}}, {"quantity": "reverse barrier", "definition": "The energy of the saddle less that of the path's end.", "eV": {"r²SCAN+rVV10": 1.3, "HSE06-D3(BJ)": 1.48, "rev-vdW-DF2": 1.39, "RPBE": 1.37, "ωB97M-V": 1.54}, "agreement": "The slab's 4 methods with dispersion span 0.24 eV, or 18% of r²SCAN+rVV10's value.", "zero_point_term_to_add_eV": {"r²SCAN+rVV10": -0.02}}, {"quantity": "reaction energy", "definition": "The energy of the path's end less that of the surface before the step. It's negative where the step releases energy. The product is the minimum in which this path ends, and may not be the lowest.", "eV": {"r²SCAN+rVV10": -0.11, "HSE06-D3(BJ)": -0.21, "rev-vdW-DF2": -0.17, "RPBE": -0.15, "ωB97M-V": -0.31}, "agreement": "The slab's 4 methods with dispersion agree on the sign, and span 0.20 eV, or 182% of r²SCAN+rVV10's value. RPBE, without dispersion, has the same sign as r²SCAN+rVV10.", "zero_point_term_to_add_eV": {"r²SCAN+rVV10": 0.0}}], "rate_constants": {"about": "log₁₀ of rates in s⁻¹ over one saddle at one site, by harmonic transition-state theory. Each takes its method's energies, and r²SCAN+rVV10's quantum vibrations of the atoms that the zero-point terms cover, with those under 50 cm⁻¹ raised to that. The spread is that of the methods with dispersion. It isn't the whole error, since tunnelling, other paths, anharmonic motion and the other atoms' entropy are left out. None is given where a barrier is too low for the theory, or from a molecule that the method binds by under 3kT. They haven't been checked against measurements, and aren't rates of growth or etching.", "tables": [{"of": "From the surface before the step over the saddle.", "rates": [{"celsius": 700, "log10_per_second": {"r²SCAN+rVV10": 6.8, "HSE06-D3(BJ)": 6.3, "rev-vdW-DF2": 6.6, "RPBE": 6.6, "ωB97M-V": 6.6}, "spread_in_decades": 0.5}, {"celsius": 900, "log10_per_second": {"r²SCAN+rVV10": 7.8, "HSE06-D3(BJ)": 7.5, "rev-vdW-DF2": 7.7, "RPBE": 7.7, "ωB97M-V": 7.7}, "spread_in_decades": 0.3}, {"celsius": 1100, "log10_per_second": {"r²SCAN+rVV10": 8.6, "HSE06-D3(BJ)": 8.2, "rev-vdW-DF2": 8.4, "RPBE": 8.4, "ωB97M-V": 8.4}, "spread_in_decades": 0.4}]}, {"of": "Backwards from the path's end over the saddle.", "rates": [{"celsius": 700, "log10_per_second": {"r²SCAN+rVV10": 5.6, "HSE06-D3(BJ)": 4.7, "rev-vdW-DF2": 5.1, "RPBE": 5.3, "ωB97M-V": 4.4}, "spread_in_decades": 1.2}, {"celsius": 900, "log10_per_second": {"r²SCAN+rVV10": 6.8, "HSE06-D3(BJ)": 6.0, "rev-vdW-DF2": 6.4, "RPBE": 6.5, "ωB97M-V": 5.7}, "spread_in_decades": 1.1}, {"celsius": 1100, "log10_per_second": {"r²SCAN+rVV10": 7.6, "HSE06-D3(BJ)": 6.9, "rev-vdW-DF2": 7.2, "RPBE": 7.3, "ωB97M-V": 6.7}, "spread_in_decades": 0.9}]}]}, "states": {"about": "All of these are r²SCAN+rVV10's, unless a key names another method. An atom's number is its place in the cell, and a bonded neighbour is any atom within about 1.3 times the sum of the covalent radii, which at a saddle can be a mere contact. Energies count from the surface before the step, with any arriving gas far away. An imaginary wavenumber is from DFT's curvature along a direction that the optimiser's model gave, so its size is a lower limit. A slab's gap and edges are those of the whole thin slab at its k-points, surface states and underside included, so they aren't the material's own. Those points omit Γ, so they can overstate even the slab's gap, and serve only to compare states. The dipole is the whole cell's, and is positive where its positive end is on top.", "in_order": [{"state": "the surface before the step", "is": "a minimum", "energy_eV": 0.0, "bonded_neighbours_Å": {"Ga3": "N7 1.85, N24 2.02, N23 2.02, Zn113 2.43", "Zn113": "N15 2.01, Ga3 2.43, Ga20 2.97, Ga19 2.97"}, "bader_charges_e": {"Ga3": 1.31, "Zn113": 0.34}, "gap_eV": {"r²SCAN+rVV10": 2.14, "HSE06-D3(BJ)": 2.81}, "band_edges_from_the_vacuum_eV": {"r²SCAN+rVV10": {"highest_filled": -5.21, "lowest_empty": -3.07}, "HSE06-D3(BJ)": {"highest_filled": -5.42, "lowest_empty": -2.62}}, "dipole_e_Å": 0.27}, {"state": "the path's start", "is": "a minimum", "energy_eV": 0.0}, {"state": "the saddle", "is": "a saddle", "energy_eV": 1.19, "imaginary_wavenumber_per_cm": 91, "bonded_neighbours_Å": {"Ga3": "N7 1.78, Zn113 2.24, Ga28 3.00, Ga27 3.00", "Zn113": "N15 1.91, N23 2.40, N24 2.40, Ga3 2.24"}, "bader_charges_e": {"Ga3": 0.83, "Zn113": 0.8}, "gap_eV": {"r²SCAN+rVV10": 2.66, "HSE06-D3(BJ)": 3.42}, "dipole_e_Å": 0.37, "other_bonds_since_the_reactants": "N23–Zn113 and N24–Zn113 formed, and Ga3–N23 and Ga3–N24 parted"}, {"state": "the path's end", "is": "a minimum", "energy_eV": -0.11, "bonded_neighbours_Å": {"Ga3": "N7 1.90", "Zn113": "N24 1.93, N23 1.93, N7 1.96"}, "bader_charges_e": {"Ga3": 0.6, "Zn113": 1.08}, "gap_eV": {"r²SCAN+rVV10": 2.55, "HSE06-D3(BJ)": 3.3}, "dipole_e_Å": 0.24, "other_bonds_since_the_reactants": "N7–Zn113, N23–Zn113 and N24–Zn113 formed, and Ga3–N23, Ga3–N24, Ga3–Zn113 and N15–Zn113 parted"}]}, "structures": {"about": "Positions in Å of the reacting groups and the atoms that hold them, with the vacuum along +z. The slab is periodic in its plane, so two bonded atoms may be printed a cell apart. The minima and saddles are r²SCAN+rVV10's.", "the path's start": "Ga3 7.94 2.67 14.00; N7 7.94 4.52 13.91; N15 7.94 -0.68 13.93; Ga19 6.32 -0.02 13.03; Ga20 9.56 -0.02 13.03; N23 6.37 1.92 12.99; N24 9.51 1.92 12.99; Ga27 6.37 5.10 13.09; Ga28 9.51 5.10 13.09; Zn113 7.94 0.69 15.41", "the saddle": "Ga3 7.94 3.33 14.79; N7 7.94 4.94 14.03; N15 7.94 -0.64 13.84; Ga19 6.26 -0.04 12.96; Ga20 9.63 -0.04 12.96; N23 6.36 1.88 13.04; N24 9.53 1.88 13.04; Ga27 6.34 5.17 13.06; Ga28 9.55 5.17 13.06; Zn113 7.94 1.09 14.66", "the path's end": "Ga3 7.94 5.06 15.83; N7 7.94 4.60 13.98; N15 7.94 -0.64 13.87; Ga19 6.34 -0.02 13.08; Ga20 9.54 -0.02 13.08; N23 6.30 1.90 12.97; N24 9.58 1.90 12.97; Ga27 6.33 5.14 13.05; Ga28 9.55 5.14 13.05; Zn113 7.94 2.67 13.65"}, "run_times": ["relaxations with the learned potential PET-MAD and D3(BJ), 5 runs (113 atoms): 63 to 117 s each on 8 vCPUs (AMD EPYC).", "r²SCAN+rVV10 relaxation in our DFT code, with the learned potential PET-MAD choosing the steps, 4 runs (113 atoms): 80 to 129 s each on 16 vCPUs (AMD EPYC, Intel Xeon).", "r²SCAN+rVV10 single point in our DFT code, with a search for lower electronic states, 7 runs (113 atoms): 145 to 265 s each on 16 vCPUs (AMD EPYC, Intel Xeon).", "search for the step's paths with the learned potential PET-MAD and D3(BJ) (113 atoms): 6,428 s on 16 vCPUs (AMD EPYC).", "r²SCAN+rVV10 search for saddles and their ends in our DFT code, with the learned potential PET-MAD choosing the steps (113 atoms): 909 s on 16 vCPUs (AMD EPYC).", "rev-vdW-DF2 single point in our DFT code, with a search for lower electronic states (113 atoms): 112 s on 16 vCPUs (AMD EPYC).", "RPBE single point in our DFT code, with a search for lower electronic states (113 atoms): 91 s on 16 vCPUs (AMD EPYC).", "HSE06-D3(BJ) single point in our DFT code, with a search for lower electronic states (113 atoms): 22 s on one H200.", "ωB97M-V single point in our DFT code, with a search for lower electronic states (113 atoms): 49 s on one H200.", "rev-vdW-DF2 single points on 2 structures in our DFT code, with a search for lower electronic states (113 atoms): 254 s on 16 vCPUs (AMD EPYC).", "RPBE single points on 2 structures in our DFT code, with a search for lower electronic states (113 atoms): 188 s on 16 vCPUs (AMD EPYC).", "HSE06-D3(BJ) single points on 2 structures in our DFT code, with a search for lower electronic states (113 atoms): 52 s on one H200.", "ωB97M-V single points on 2 structures in our DFT code, with a search for lower electronic states (113 atoms): 119 s on one H200.", "r²SCAN+rVV10 force constants by finite differences in our DFT code, 3 runs (113 atoms): 653 to 745 s each on 16 vCPUs (AMD EPYC, Intel Xeon)."]}